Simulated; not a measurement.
{"formula": "Mg3Bi2", "space_group": "P-3m1", "property": "the elastic constants, and the bulk, shear and Young's moduli", "method": {"name": "small strains, starting from the crystal as relaxed in vdW-DF3-opt2", "program": "VASP 6.6.1", "run_in": "vdW-DF3-opt2", "as_run": ["VASP strained the relaxed crystal, in vdW-DF3-opt2."], "in_general": "The cell is strained slightly along each independent direction, its atoms are relaxed, and the elastic constants are read from the stresses, in the ground state's own method and magnetic order. The moduli are Hill's means for a dense polycrystal at 0 K. They say how a perfect crystal gives at first, and nothing of when it yields or breaks. Our DFT code, VASP or ABINIT gives the forces and stresses, and our own scripts fit the constants to them. Outside our DFT code they also relax the atoms, and they correct VASP's stress for its cutoff."}, "notes": ["VASP strained the relaxed crystal, in vdW-DF3-opt2."], "values": {"bulk_modulus_in_GPa": 38, "shear_modulus_in_GPa": 16, "Young's_modulus_in_GPa": 42}, "structure": {"cell": {"a": 4.672, "c": 7.417}, "sites": [["Mg", "1a", 0, 0, 0], ["Mg", "2d", "1/3", "2/3", 0.3734], ["Bi", "2d", "1/3", "2/3", 0.7797]], "relaxed_in": "vdW-DF3-opt2", "starting_structure": "a calculated one from the Materials Project"}, "notes_on_the_results": {"notes": ["Elastic constants in GPa (atoms relaxed under strains of about 1%, x along a and y in the plane of a and b): C₁₁ = 62.8, C₁₂ = 32.6, C₁₃ = 19.5, C₃₃ = 70.9, C₄₄ = 14.0, C₁₄ = −3.7.", "A polycrystal, by Hill's mean: bulk modulus 37.7 GPa, shear modulus 16.0 GPa, Young's modulus 42.0 GPa, Poisson's ratio 0.31."]}, "run_times": {"this_calculation": ["The learned potential PET-OMat, finite-difference Hessian to precondition DFT's relaxation, 4 runs (5 atoms): 11 s each on 4 vCPUs (AMD EPYC), summing to 44 s.", "VASP, vdW-DF3-opt2 relaxation in a fixed cell for the elastic constants, 4 runs (5 atoms, 2,025 k-points): from 7.0 min (2 steps) to 12 min (3 steps) on 16 vCPUs, summing to 38 min.", "Together these used 10 vCPU-hours."]}}